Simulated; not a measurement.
{"what": "Decomposition of WOF4 in the gas", "formula": "WOF4", "about": "The first step by which one uncharged molecule falls into two, in the gas, which competes with atomic layer deposition. Routes of several steps, chains of radicals, reactions between molecules and those on surfaces weren't searched, and any of them can be far faster. The molecule is a precursor, a co-reactant or a possible by-product of a cycle that deposits a conductor, and may never have been made. Formulas show which atoms are joined, and no multiple bonds.", "method": {"program": "The DFT code, in Gaussian basis sets, with all electrons and scalar relativity (X2C), but for the values that are marked as in plane waves.", "search": "The learned potential OrbMol-v2 searched each species' shapes, conformers and spins. It also ranked the breaking of every bond outside a ring, and the usual eliminations, in which an atom or group moves through a ring of up to six to another that then leaves. It sought the saddles of up to six with low products. DFT followed the loss of each ligand from a metal, and what the potential found likeliest of the rest. Retro-ene steps, those that break two bonds of a ring, and most within one alkyl group weren't searched.", "structures": "The lowest few forms of each low spin, and the saddles, were relaxed in PBE0-D3(BJ), which also gave the harmonic vibrations. That used x2c-TZVPPall on C and H, and the energies' basis on other atoms.", "energies": "Single points on those structures, each with a search for lower electronic states, in x2c-TZVPPall (quadruple zeta from K on) with added diffuse functions, and with no counterpoise correction. Open shells are unrestricted, and so is a singlet where that lowers it. Each species has the spin that is lowest in ωB97M-V, which is the main method, and a saddle has the molecule's. ωB97M(2) is a double hybrid, which can fail badly for a partly filled d shell.", "CCSD(T)": "On restricted Hartree–Fock orbitals, in x2c-TZVPPall, plus MP2's change on going to x2c-QZVPPall with added diffuse functions. Hf to Hg instead have cc-pwCVTZ-PP and cc-pwCVQZ-PP, with core potentials. The valence is correlated, with any shells just under it. It isn't extrapolated to a complete basis.", "plane_waves": "Four functionals that are used on metals' surfaces are shown for comparison, and enter no rate. They are PAW single points on the same structures and spins, with 10 Å or more between periodic images, and cutoffs centred on 510 or 570 eV. RPBE has no dispersion, and optB88-vdW is close kin to rev-vdW-DF2, so their agreement shows little.", "thermal_terms": "An ideal gas of rigid rotors with unscaled harmonic vibrations, in one conformer. The entropy of modes under about 100 cm⁻¹ is damped by Grimme's formula. All the methods share these terms, and the spin–orbit shift.", "charges_and_bond_orders": "Intrinsic charges come from the DFT code's own form of intrinsic atomic orbitals, and bond orders are Wiberg–Mayer indices in similar orbitals.", "rates": "A channel with a saddle has transition-state theory's rate, with no tunnelling. One without is a rough ceiling, as no path was calculated: the equilibrium constant, times the rate at which its products would rejoin at every collision of hard spheres 5 Å across. That ceiling and kT/h cap every channel. A barrier to rejoining, a change of spin or the need to line up can make the real rate lower by powers of ten. Each is then slowed to 100 Pa of N2 by Lindemann and Hinshelwood's formula, with strong collisions and harmonic states. They're forward rates alone, and an error of 10 kJ/mol changes one 8-fold at 300 °C. The shared entropies' error can be tenfold too, and isn't in the spread."}, "check_against_measurements": "On 30 measured transition metals' bond enthalpies (nearly all to F, Cl or methyl, and none of them to Zr or Hf), ωB97M-V is off by a mean of 18 kJ/mol (4.8%), and passes the marks that were set beforehand. On 19 measured enthalpies of splitting dimers (halides of Li, Na, K, Al, Ga, In, Sn and Fe, and Al2Me6), ωB97M-V is off by a mean of 5 kJ/mol (3.1%), and passes the marks that were set beforehand. Its cases on iron's chlorides hadn't all given a value. Against 5 measured rates of silanes' and aluminium alkyls' eliminations at high pressure, the rates were off by a mean factor of 18.1 in ωB97M-V, 19.8 in PBE0-D3(BJ) and 86.0 in r²SCAN-D4. As free-energy barriers, in ωB97M-V, 8 differences between them of over 0.2 eV (0.68 on average) were 29% off, and 100% had the right sign. So ωB97M-V missed our pass mark (tenfold, with differences under 50% off and 85% right in sign). No transition metal's rate was checked, nor the slowing at low pressure.", "searched": {"starts_of_the_molecule": 20, "channels_ranked_by_the_learned_potential": 3, "saddles_sought": 0, "saddles_that_it_found": 0}, "channels": [{"reaction": "WOF4 → WOF3 + F", "how": "a ligand leaves the metal", "products_less_the_molecule": {"enthalpy_at_298_K_kJ_per_mol": {"ωB97M-V": 528.2, "PBE0-D3(BJ)": 526.1, "r²SCAN-D4": 553.6, "ωB97M(2)": 537.4, "CCSD(T)": 538.3}, "agreement": "They agree on its sign, and span 28 kJ/mol, or 5% of ωB97M-V's.", "the_same_in_plane_waves": {"rev-vdW-DF2": 573.0, "r²SCAN+rVV10": 556.4, "optB88-vdW": 567.1, "RPBE": 526.5}, "spin–orbit_shift_within_those_kJ_per_mol (self-consistent two-component PBE0's)": -4.5, "PBE0-D3(BJ)_entropy_at_298_K_and_1_bar_J_per_mol_K": 166}, "ceiling_on_the_forward_rate_at_300_°C": {"log10_per_s_in_100_Pa_of_N2": {"ωB97M-V": -29.6, "PBE0-D3(BJ)": -29.4, "r²SCAN-D4": -31.9, "ωB97M(2)": -30.4, "CCSD(T)": -30.5}, "in_ωB97M-V": {"at_high_pressure": {"log10_per_s": -29.6, "Arrhenius_energy_kJ_per_mol": 525, "log10_of_the_prefactor_per_s": 18.3}, "log10_of_the_share_of_10_Pa_of_this_reactant_that_this_step_alone_would_split_at_equilibrium": -17.7}}}, {"reaction": "WOF4 → WF4 + O", "how": "a ligand leaves the metal", "products_less_the_molecule": {"enthalpy_at_298_K_kJ_per_mol": {"ωB97M-V": 666.0, "PBE0-D3(BJ)": 687.9, "r²SCAN-D4": 726.9, "ωB97M(2)": 695.9, "CCSD(T)": 689.7}, "agreement": "They agree on its sign, and span 61 kJ/mol, or 9% of ωB97M-V's.", "the_same_in_plane_waves": {"rev-vdW-DF2": 744.1, "r²SCAN+rVV10": 727.6, "optB88-vdW": 733.2, "RPBE": 709.6}, "spin–orbit_shift_within_those_kJ_per_mol (self-consistent two-component PBE0's)": -9.0, "PBE0-D3(BJ)_entropy_at_298_K_and_1_bar_J_per_mol_K": 152}, "spin": "Reaching the products' lowest spins needs a change of spin, whose crossing wasn't calculated.", "ceiling_on_the_forward_rate_at_300_°C": {"log10_per_s_in_100_Pa_of_N2": {"ωB97M-V": -42.8, "PBE0-D3(BJ)": -44.8, "r²SCAN-D4": -48.3, "ωB97M(2)": -45.5, "CCSD(T)": -44.9}, "in_ωB97M-V": {"at_high_pressure": {"log10_per_s": -42.8, "Arrhenius_energy_kJ_per_mol": 664, "log10_of_the_prefactor_per_s": 17.8}, "log10_of_the_share_of_10_Pa_of_this_reactant_that_this_step_alone_would_split_at_equilibrium": -24.4}}}], "oligomers": {"W2O2F8 → 2 WOF4": {"enthalpy_at_298_K_kJ_per_mol": {"ωB97M-V": 62.0, "PBE0-D3(BJ)": 44.9, "r²SCAN-D4": 57.4, "ωB97M(2)": 70.3, "CCSD(T)": 68.4}, "agreement": "They agree on its sign, and span 25 kJ/mol, or 41% of ωB97M-V's.", "the_same_in_plane_waves": {"rev-vdW-DF2": 39.9, "r²SCAN+rVV10": 63.7, "optB88-vdW": 48.0, "RPBE": -5.7}, "spin–orbit_shift_within_those_kJ_per_mol (self-consistent two-component PBE0's)": -0.7, "PBE0-D3(BJ)_entropy_at_298_K_and_1_bar_J_per_mol_K": 172}, "log10_of_the_share_of_formula_units_that_are_single_in_10_Pa": {"100 °C": {"ωB97M-V": 0.0, "PBE0-D3(BJ)": 0.0, "r²SCAN-D4": 0.0, "ωB97M(2)": 0.0, "CCSD(T)": 0.0}, "200 °C": {"ωB97M-V": 0.0, "PBE0-D3(BJ)": 0.0, "r²SCAN-D4": 0.0, "ωB97M(2)": 0.0, "CCSD(T)": 0.0}, "300 °C": {"ωB97M-V": 0.0, "PBE0-D3(BJ)": 0.0, "r²SCAN-D4": 0.0, "ωB97M(2)": 0.0, "CCSD(T)": 0.0}, "400 °C": {"ωB97M-V": 0.0, "PBE0-D3(BJ)": 0.0, "r²SCAN-D4": 0.0, "ωB97M(2)": 0.0, "CCSD(T)": 0.0}}}, "these_channels_together": {"conditions": "10 Pa of the vapour in 100 Pa of N2. In ωB97M-V at 300 °C the fastest is WOF4 → WOF3 + F, which has only a ceiling. Each channel is weighted by the share of the formula units that are in its reactant.", "fastest_of_them_at_300_°C": "the same in every method", "log10_of_the_ceiling_on_the_forward_rate_per_s": {"100 °C": {"ωB97M-V": -55.3, "PBE0-D3(BJ)": -55.0, "r²SCAN-D4": -58.8, "ωB97M(2)": -56.5, "CCSD(T)": -56.7}, "200 °C": {"ωB97M-V": -39.7, "PBE0-D3(BJ)": -39.5, "r²SCAN-D4": -42.5, "ωB97M(2)": -40.7, "CCSD(T)": -40.8}, "300 °C": {"ωB97M-V": -29.6, "PBE0-D3(BJ)": -29.4, "r²SCAN-D4": -31.9, "ωB97M(2)": -30.4, "CCSD(T)": -30.5}, "400 °C": {"ωB97M-V": -22.5, "PBE0-D3(BJ)": -22.4, "r²SCAN-D4": -24.5, "ωB97M(2)": -23.2, "CCSD(T)": -23.3}}, "spread_across_methods_in_powers_of_ten": {"100 °C": 3.9, "200 °C": 3.0, "300 °C": 2.5, "400 °C": 2.1}, "°C_at_which_the_ceiling_on_the_forward_rate_reaches_0.01_per_s": {"ωB97M-V": "over 800", "PBE0-D3(BJ)": "over 800", "r²SCAN-D4": "over 800", "ωB97M(2)": "over 800", "CCSD(T)": "over 800"}, "°C_at_which_WOF4 → WOF3 + F_alone_would_split_1%_of_10_Pa_of_its_reactant_at_equilibrium": {"ωB97M-V": "over 800", "PBE0-D3(BJ)": "over 800", "r²SCAN-D4": "over 800", "ωB97M(2)": "over 800", "CCSD(T)": "over 800"}}, "species": [{"species": "WOF4", "spin_in_ωB97M-V": "singlet", "in_PBE0-D3(BJ)": {"ligands": [{"ligand": "F", "count": 4, "distances_Å": {"W–F": [1.843]}, "summed_bond_order": 0.77, "intrinsic_charge_e": -0.45}, {"ligand": "O", "count": 1, "distances_Å": {"W–O": [1.666]}, "summed_bond_order": 1.96, "intrinsic_charge_e": -0.49}], "centre's_charge_e": {"intrinsic": 2.3, "Bader": 3.28}, "dipole_moment_D": 0.4, "highest_filled_level_eV": -11.69, "orbital_gap_eV": 7.7, "zero_point_energy_kJ_per_mol": 34.0, "entropy_at_298_K_J_per_mol_K": 340, "atoms_Å": "W 0.000 0.000 0.000; F 0.045 1.192 -1.405; F -1.251 1.128 0.747; F -0.870 -1.351 0.903; F 0.427 -1.287 -1.249; O 1.404 0.270 0.854"}}, {"species": "W2O2F8", "spin_in_ωB97M-V": "singlet", "in_PBE0-D3(BJ)": {"ligands": [{"ligand": "F", "count": 6, "distances_Å": {"W–F": [1.828]}, "summed_bond_order": 0.81, "intrinsic_charge_e": -0.42}, {"ligand": "F, bridging", "count": 2, "distances_Å": {"W–F": [1.935, 2.398]}, "summed_bond_order": 0.67, "intrinsic_charge_e": -0.52}, {"ligand": "O", "count": 2, "distances_Å": {"W–O": [1.663]}, "summed_bond_order": 2.0, "intrinsic_charge_e": -0.45}], "distances_from_the_first_centre_to_the_others_Å": [3.582], "first_centre's_charge_e": {"intrinsic": 2.27, "Bader": 3.31}, "atoms_Å": "W 0.000 0.000 0.000; F -1.446 -1.113 0.101; F -1.129 1.449 -0.064; F 1.305 1.252 0.688; F 1.038 -1.286 0.805; O 0.478 -0.126 -1.588; W 0.931 1.695 3.015; F 2.060 0.246 3.079; F 2.377 2.808 2.914; F -0.107 2.981 2.210; F -0.374 0.443 2.327; O 0.453 1.820 4.603"}}, {"species": "WOF3", "spin_in_ωB97M-V": "doublet", "spins_relaxed_in_DFT": ["doublet"], "in_PBE0-D3(BJ)": {"ligands": [{"ligand": "F", "count": 2, "distances_Å": {"W–F": [1.839]}, "summed_bond_order": 0.82, "intrinsic_charge_e": -0.45}, {"ligand": "F", "count": 1, "distances_Å": {"W–F": [1.866]}, "summed_bond_order": 0.73, "intrinsic_charge_e": -0.5}, {"ligand": "O", "count": 1, "distances_Å": {"W–O": [1.682]}, "summed_bond_order": 1.94, "intrinsic_charge_e": -0.56}], "centre's_charge_e": {"intrinsic": 1.96, "Bader": 2.79}, "atoms_Å": "W 0.000 0.000 0.000; F 1.837 0.084 0.024; F -1.236 -1.028 0.893; F -0.126 -0.915 -1.621; O -0.463 1.573 0.374"}}, {"species": "F", "spin_in_ωB97M-V": "doublet"}, {"species": "WF4", "spin_in_ωB97M-V": "singlet", "spins_relaxed_in_DFT": ["singlet", "triplet"], "other_low_spins'_electronic_energies_over_it_kJ_per_mol": {"triplet": {"ωB97M-V": 52.8, "PBE0-D3(BJ)": 37.0, "r²SCAN-D4": 46.2, "ωB97M(2)": 64.7}}, "in_PBE0-D3(BJ)": {"ligands": [{"ligand": "F", "count": 4, "distances_Å": {"W–F": [1.821]}, "summed_bond_order": 0.88, "intrinsic_charge_e": -0.42}], "centre's_charge_e": {"intrinsic": 1.69, "Bader": 2.49}, "atoms_Å": "W 0.000 0.000 0.000; F 1.761 0.408 -0.220; F -1.498 -0.773 0.689; F 0.039 -1.175 -1.391; F -0.299 1.540 0.924"}}, {"species": "O", "spin_in_ωB97M-V": "triplet", "other_low_spins'_electronic_energies_over_it_kJ_per_mol": {"broken-symmetry singlet": {"ωB97M-V": 85.8, "PBE0-D3(BJ)": 72.3, "r²SCAN-D4": 61.5, "ωB97M(2)": 87.5}}}], "relaxed_again_in_plane_waves": {"method": "From the same search, relaxed in rev-vdW-DF2 with the spin held, and with vibrations by finite differences. Its entropy is harmonic, at 1 bar, with softer modes raised to 50 cm⁻¹.", "species": [{"species": "WOF4", "in_rev-vdW-DF2": {"spin": "singlet", "entropy_at_298_K_J_per_mol_K": 344, "wavenumbers_cm⁻¹_(imaginary_as_negative)": "99 229 230 236 289 290 327 626 676 676 706 1038"}}, {"species": "W2O2F8", "in_rev-vdW-DF2": {"spin": "singlet", "entropy_at_298_K_J_per_mol_K": 528, "wavenumbers_cm⁻¹_(imaginary_as_negative)": "66 74 79 82 93 131 180 194 199 206 212 245 250 281 292 300 303 311 321 334 528 546 663 664 669 692 706 708 1036 1044", "unsettled_with_a_force_of_eV_per_Å": 0.134}}]}, "run_times": ["search over shapes, conformers and spins, with the learned potential OrbMol-v2, 4 runs (5 to 12 atoms): 19 to 79 s each on 4 vCPUs (AMD EPYC, Intel Xeon).", "rev-vdW-DF2 relaxations and vibrations in plane waves, in the DFT code, 2 runs (6 to 12 atoms): 404 to 1,513 s each on 8 vCPUs (AMD EPYC).", "single points in four functionals in plane waves, in the DFT code, 9 runs (1 to 12 atoms): 52 to 337 s each on 8 vCPUs (AMD EPYC).", "PBE0-D3(BJ) relaxations and vibrations, in the DFT code, 5 runs (1 to 6 atoms): 5 to 2,128 s each on 4 vCPUs (AMD EPYC).", "single points in four functionals, with PBE0's charges and bond orders, in the DFT code, 7 runs (1 to 6 atoms): 4 to 296 s each on 4 vCPUs (AMD EPYC).", "survey of the ways to fall apart, with the learned potential OrbMol-v2 (6 atoms): 34 s on 4 vCPUs (AMD EPYC).", "PBE0 single points without and with spin–orbit coupling, in the DFT code, 5 runs (1 to 6 atoms): 4 to 51 s each on 4 vCPUs (AMD EPYC).", "CCSD(T) in a triple-zeta basis, and MP2 in a quadruple-zeta one, in the DFT code (6 atoms): 33 s on 16 vCPUs (AMD EPYC).", "PBE0-D3(BJ) relaxations and vibrations, in the DFT code (12 atoms): 1,616 s on 8 vCPUs (AMD EPYC).", "single points in four functionals, with PBE0's charges and bond orders, in the DFT code (12 atoms): 190 s on 8 vCPUs (AMD EPYC).", "PBE0 single points without and with spin–orbit coupling, in the DFT code (12 atoms): 21 s on 8 vCPUs (AMD EPYC).", "CCSD(T) in a triple-zeta basis, and MP2 in a quadruple-zeta one, in the DFT code (12 atoms): 42 s on one H200.", "CCSD(T) in a triple-zeta basis, and MP2 in a quadruple-zeta one, in the DFT code, 2 runs (5 atoms): 61 to 180 s each on 8 vCPUs (AMD EPYC).", "CCSD(T) in a triple-zeta basis, and MP2 in a quadruple-zeta one, in the DFT code, 2 runs (1 atoms): 3 to 4 s each on 4 vCPUs (AMD EPYC)."]}